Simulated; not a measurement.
{"formula": "Y2CoInC", "space_group": "P4/mmm", "property": "optical response and colour of a metal", "method": {"name": "r²SCAN", "program": "dft", "known_error": "In our tests on 21 metals, its reflectance near 633 nm missed the measured one by 4 percentage points in the median, but by 19 to 28 in copper, TiN and AuAl₂, and in an earlier test by 38 in VN."}, "notes": ["The spectrum is that of independent particles, without local fields or spin–orbit coupling. The free electrons' damping isn't calculated, but taken as 0.1 eV. The transitions between bands are smeared by 0.1 eV, and their lifetimes, which would smooth peaks and dips, are left out.", "A reflectance is a flat surface's at normal incidence, and the colour is that of its mirror reflection in daylight. They and ε are means over polarisations. The film is free-standing and has that mean ε, and the sunlight is AM1.5G. The sphere is far smaller than the wavelength, and a value for a range is a mean over photon energy.", "These are the figures of the magnetic order that is given, and can change much with that order. The plasma energy and colour can be far off if the moments are false.", "The lowest plasmon is taken as the first energy at which ε₁ rises through zero with an ε₂ under 2, or under 5 if that zero is sharp. The strongest peak of energy loss can lie far higher. Over 8 eV ε₁ often grazes zero, so the plasmon can be many eV wide, and another zero could have counted. Its energy hasn't been tested against measurement.", "The remaining notes are on the crystal's structure and ground state.", "r²SCAN puts the magnetic metals Cr, Fe and Co too low in energy beside many of their compounds, so one that has been made can seem unstable, most of all where that element is among its competing phases.", "r²SCAN can give a metal moments that are too large, or that the real one lacks, and can choose the wrong order."], "structure": {"cell": {"a": 5.114, "c": 3.715}, "sites": [["Y", "2e", 0, 0.5, 0.5], ["Co", "1a", 0, 0, 0], ["In", "1c", 0.5, 0.5, 0], ["C", "1b", 0, 0, 0.5]], "relaxed_in": "r²SCAN", "starting_structure": "a calculated one from the Alexandria database"}, "values": {"unscreened_plasma_energy_of_free_electrons_eV": 2.62, "least_unscreened_plasma_energy_over_polarisations_eV": 2.4, "polarisation_of_plasmon_and_onset": "across c", "lowest_plasmon_eV": 14.07, "interband_onset_eV": null, "reflectance_percent": {"450 nm": 49, "550 nm": 50, "633 nm": 50, "650 nm": 50}, "permittivity_at_633_nm": {"ε1": 0.86, "ε2": 19}, "interband_ε2": {"0.5 eV": 66, "0.75 eV": 43, "1 eV": 26, "1.25 eV": 27, "1.5 eV": 17, "2 eV": 19, "3 eV": 11, "5 eV": 4.9}, "colour_CIELAB": {"L*": 76, "a*": -1, "b*": 1, "C*": 2}, "sunlight_absorbed_by_an_opaque_piece_percent": 46, "daylight_through_a_10_nm_film_percent": 27, "width_of_hyperbolic_range_eV": 0.0, "absorption_of_a_small_sphere_in_water_um2_per_um3": {"400 to 700 nm": 17, "700 to 1350 nm": 6.9}, "mean_interband_ε2_from_800_to_2500_nm": 33}, "ground_state": {"method": "r²SCAN", "program": "dft", "energy_above_hull_meV_per_atom": 89, "magnetic_order": "antiferromagnetic"}, "notes_on_the_results": {"notes": ["The free electrons' plasma energy is 2.62 eV (2.7 across c and 2.4 along c). The plasmon is given for light polarised across c, where the crystal conducts best. That polarisation's ε₁ first rises through zero at 1.21 eV, but with an ε₂ of 19 that is too damped to count as a plasmon. The lowest zero that is sharp, or has little loss, is the plasmon at 14.07 eV.", "Up to 8 eV, the mean ε₂ of the transitions between bands has a local peak of 6.0 at 6.3 eV. For light polarised across c, the ε₂ of the transitions between bands is already over 1 at 0.3 eV, the lowest energy that is looked at, so no onset is given. A clear window, in which it stays under 1 just above the plasmon, is looked for only where the plasmon lies under 5 eV.", "At 633 nm, by axis, ε is 2.5 + 13i across c and −2.5 + 30i along c. Depending on the polarisation, it reflects 44% across c and 61% along c, a contrast of 17 points.", "The absorption of a small sphere of it in water has no strong, clear peak between 0.5 and 5 eV, but rises to 82 μm² per μm³ by 5 eV. The sphere's plasmon needs ε₁ near −3.5 and a small ε₂.", "From 1.92 eV to 3.23 eV, ε₁ is negative for one polarisation and positive for another, and that is the widest of several such stretches. But to count as hyperbolic it has to be larger in size than ε₂ in both, and no such range is 0.05 eV wide. Within that stretch it comes nearest at 2.24 eV, where ε is 3.0 + 13i across c and −8.4 + 21i along c."]}, "run_times": {"this_property": ["r²SCAN single point with independent-particle optics (10 atoms, 512 k-points, 144 bands, k·p interpolation between the k-points, spin-polarised): 77 s on 16 vCPUs (AMD EPYC)."]}}